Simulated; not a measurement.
{"step": "CHCHCHCCHCH* → CHCHCCH* + C2H2*", "face": "Ru(10-11)", "about": "Part of a network of reactions for the thermal atomic layer deposition of Ru on itself. The slab was cut from the crystal at rev-vdW-DF2's lattice (a = 2.711, c = 4.276 Å), and is 6.5 Å thick, with its lowest 50% of atoms held. In rev-vdW-DF2 its surface energy is 10% above that of the lowest face that was tried, (0001). In rev-vdW-DF2's tests of this slab with Cl, CO and an adatom, a finer k-mesh than the energies' moved an energy of adsorption by up to 0.02 eV (1.0%), a wider cell (where the site was the same) by 0.008 eV (0.4%), and more held layers by 0.09 eV (4.8%), where the percentages are of those energies' mean size.", "method": "Plane-wave PAW DFT in our DFT code. rev-vdW-DF2 made the structures and vibrations, from starts that learned potentials proposed, and r²SCAN+rVV10, optB88-vdW and RPBE are single points on those structures. optB88-vdW is close kin to rev-vdW-DF2, so their agreement shows little, and RPBE has no dispersion, so it binds large fragments too weakly. A star marks what is adsorbed. Each fragment is alone in its cell on a clean face, where a film that grows is crowded and rough. Energies are electronic, with no zero-point energy unless they say so. The slab is Ru56, with its lowest 28 atoms held, in a cell of 0.93 nm² by 22.5 Å, with a dipole correction. Its k-mesh is 2×2 shifted for structures and 3×3 for energies, which are extrapolated from a Gaussian smearing of 0.2 eV. Each energy had a search for lower electronic states. rev-vdW-DF2's also tested for a magnet, and the other methods have spin only where it found one. Wavenumbers are with the slab held still, so by the reduced mass the stretch of a bond to one of its atoms is too low, by up to about half where that atom is much the lighter. Reactants and products are each at their lowest found, and apart, from runs that aren't among those timed here. Atoms count as bonded within 1.22 times the sum of their covalent radii plus 0.1 Å, and hollows of different stacking aren't told apart.", "search": "The learned potential PET-MAD began 18 scans and 40 guesses with the bonds half made, and refined the lowest, which it also tried at 24 other places. Another learned potential climbed from 32 copies of the lowest tops. DFT tried 3 of the lowest paths, and a lower one may exist. Moves between sites and conformers are taken to be faster than the step. One calculator jumped between all these structures, which is the likely cause of any warning on its trajectory's energy.", "known_errors": ["Against 15 barriers of small molecules on Ru, Rh, Ir and NiAl, derived from measurements (three are those of functionals that match molecular beams, one of them RPBE), the mean absolute error was 0.41 eV (46% of the mean size) in rev-vdW-DF2, 0.50 (55%) in r²SCAN+rVV10, 0.35 (39%) in optB88-vdW and 0.16 (18%) in RPBE. On average rev-vdW-DF2 put the 7 from the gas 0.56 eV (77%) too low, the 5 splittings on the surface 0.29 eV (31%) too low and the 3 recombinations 0.28 eV (22%) too high. In rev-vdW-DF2, 29 differences between them of over 0.2 eV (0.87 on average) were 58% off, and 86% had the right sign. So rev-vdW-DF2 missed our pass mark (0.2 eV and 25%, with differences under 50% off and 85% right in sign). RPBE met it. Trends between faces are barely tested. No measured case had a halogen, a precursor or a large ligand, or was on Mo or a silicide.", "A random 162 steps were searched again on PET-MAD alone, about three times as hard and from another seed. In rev-vdW-DF2 its top was over 0.1 eV lower (about 14% of a typical barrier) in 24, and that much higher in 11. Only 10 of the lower ones were converged saddles that lead to the products, and those were at most 0.5 eV lower.", "As a test of the program alone, VASP made r²SCAN+rVV10 single points on the same structures for 1099 steps of smaller fragments without spin. Its barriers differed from our DFT code's by a mean 0.004 eV (0.6% of their mean size), and by at most 0.03."], "outcome": "The top is a saddle that was converged on DFT's forces, with a negative curvature along its mode. DFT relaxations from its two sides gave the structures before and after it. Those could stop at 0.05 eV/Å, so either may be a shelf and no true minimum.", "top_above_the_reactants_eV": {"rev-vdW-DF2": 0.69, "r²SCAN+rVV10": 0.71, "optB88-vdW": 0.67, "RPBE": 0.62, "range": "0.09 eV, 13% of their mean size (0.04 eV without RPBE)"}, "reaction_energy_eV": {"rev-vdW-DF2": -0.24, "r²SCAN+rVV10": -0.31, "optB88-vdW": -0.22, "RPBE": -0.3, "range": "0.09 eV, 34% of their mean size (0.09 eV without RPBE)", "signs": "agree"}, "rates": {"about": "By transition-state theory, at kT/h over the highest in free energy of the top and the two sides, with no tunnelling, diffusion or count of equivalent paths. Where two fragments meet, a constant is per site, and is to be multiplied by both coverages. The adsorbate's atoms vibrate harmonically on a rigid slab, with imaginary modes and those under 50 cm⁻¹ raised to that, which understates the entropy of what is loosely bound.", "°C": [200, 300, 400], "forward": {"rev-vdW-DF2_zero_point_change_to_the_top_eV": -0.04, "rev-vdW-DF2_prefactor_over_the_top_at_300_°C_per_s": "1.1e+13", "log10_rate_constant_per_s": {"rev-vdW-DF2": [5.9, 7.2, 8.2], "r²SCAN+rVV10": [5.7, 7.1, 8.0], "optB88-vdW": [6.2, 7.4, 8.3], "RPBE": [6.8, 7.9, 8.7], "range": [1.1, 0.8, 0.7], "range_without_RPBE": [0.5, 0.3, 0.3]}}, "backward": {"rev-vdW-DF2_zero_point_change_to_the_top_eV": 0.04, "rev-vdW-DF2_prefactor_over_the_top_at_300_°C_per_s": "3.9e+12", "log10_rate_constant_per_s": {"rev-vdW-DF2": [2.2, 4.0, 5.3], "r²SCAN+rVV10": [1.3, 3.2, 4.6], "optB88-vdW": [2.6, 4.4, 5.6], "RPBE": [2.4, 4.2, 5.4], "range": [1.3, 1.2, 1.0], "range_without_RPBE": [1.3, 1.2, 1.0]}}}, "in_rev-vdW-DF2": {"apart": {"CHCHCHCCHCH*": "C to 3 Ru (×2); C to 1 Ru (×3); C to 2 Ru; H to 1 Ru", "C2H2*": "C to 3 Ru (×2)", "CHCHCCH*": "C to 2 Ru (×2); C to 1 Ru; C to 3 Ru"}, "along_the_path": {"before": {"eV_against_the_top_on_the_structures_mesh": -0.37, "parting_C6–C8_Å": 1.47, "bonded": "C to 3 Ru (×2); C to 1 Ru (×2); C to 2 Ru (×2)"}, "top": {"eV_against_the_top_on_the_structures_mesh": 0.0, "parting_C6–C8_Å": 1.92, "bonded": "C to 2 Ru (×4); C to 1 Ru; C to 3 Ru"}, "after": {"eV_against_the_top_on_the_structures_mesh": -0.31, "parting_C6–C8_Å": 2.56, "bonded": "C to 3 Ru (×2); C to 1 Ru; C to 2 Ru (×3)"}}, "at_the_top": {"bonds_to_the_slab_Å": {"C1–Ru(s)": [2.06, 2.19], "C3–Ru(s)": [2.26], "C5–Ru(s)": [1.99, 2.37, 2.46], "C6–Ru(s)": [2.18, 2.25], "C8–Ru(s)": [2.09, 2.32], "C10–Ru(s)": [2.04, 2.14]}, "own_bonds_Å": {"C1–C3": 1.44, "C3–C5": 1.44, "C5–C6": 1.43, "C6–C8": 1.92, "C8–C10": 1.43}, "bader_charge_e": -1.28, "bader_charges_e": {"C1": -0.34, "C3": -0.07, "C5": -0.26, "C6": -0.24, "C8": -0.24, "C10": -0.34}, "work_function_eV": {"clean": 5.2, "with_it": 4.36}, "d_band_centre_of_the_bonded_atoms_when_clean_eV": -1.38, "largest_move_of_a_slab_atom_Å": 0.16, "wavenumbers_cm-1": "389i 158 235 247 313 335 381 439 449 464 465 521 559 576 674 721 804 856 868 939 1023 1063 1090 1151 1160 1170 1246 1359 2886 2931 2976 2986 2990", "structure_Å": "C1 0.00 0.00 1.52; H2 0.28 0.84 2.19; C3 0.26 -1.31 2.07; H4 0.81 -1.40 3.02; C5 -0.21 -2.48 1.40; C6 -0.22 -3.90 1.63; H7 0.13 -4.37 2.55; C8 -2.02 -4.57 1.60; H9 -1.96 -5.23 2.48; C10 -3.10 -3.65 1.51; H11 -3.72 -3.48 2.41; Ru(s) -1.00 0.32 -0.25; Ru(s) 1.27 -1.04 0.07; Ru(s) -1.02 -2.36 -0.41; Ru(s) 1.25 -3.76 0.03; Ru(s) -0.97 -5.08 -0.13; Ru(s) -3.68 -5.15 0.09; Ru(s) -3.63 -2.31 0.06"}}, "run_times": ["a search for a fragment's poses with the learned potential PET-MAD (67 atoms): 600 s on 16 vCPUs (Intel Xeon).", "a search for a step's saddles with the learned potential PET-MAD (67 atoms): 579 s on 16 vCPUs (Intel Xeon).", "rev-vdW-DF2 search for a saddle and its ends in our DFT code, with the learned potential PET-MAD choosing the steps, 2 runs (67 atoms): 184 to 342 s each on 16 vCPUs (AMD EPYC).", "rev-vdW-DF2 relaxation of a slab in our DFT code (56 atoms): 27 s on 16 vCPUs (AMD EPYC).", "rev-vdW-DF2 single point on a slab in our DFT code, with a search for lower electronic states, 3 runs (56 to 67 atoms): 19 to 711 s each on 16 vCPUs (AMD EPYC, Intel Xeon).", "r²SCAN+rVV10 single point on a slab in our DFT code, with a search for lower electronic states, 2 runs (56 to 67 atoms): 134 to 340 s each on 16 vCPUs (AMD EPYC, Intel Xeon).", "optB88-vdW single point on a slab in our DFT code, with a search for lower electronic states, 2 runs (56 to 67 atoms): 45 to 107 s each on 16 vCPUs (AMD EPYC, Intel Xeon).", "RPBE single point on a slab in our DFT code, with a search for lower electronic states, 2 runs (56 to 67 atoms): 38 to 65 s each on 16 vCPUs (Intel Xeon).", "searches for saddles and their ends with a learned potential, and not DFT (67 atoms): 21 s on one shared H100.", "rev-vdW-DF2 force constants of an adsorbate by finite differences in our DFT code, 2 runs (67 atoms): 403 to 645 s each on 16 vCPUs (AMD EPYC)."]}